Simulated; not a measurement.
{"formula": "TiF4", "space_group": "Pnma", "property": "point defect", "of": {"defect": "S on F's site", "site": ["F", "4c", 0.296, 0.25, 0.4189]}, "method": {"name": "r²SCAN+rVV10 supercell at one k-point, searched from several starting structures in PBEsol, corrected for its size, and set against HSE06's band edges", "program": "VASP 6.6.1, with our DFT code for the band edges and the permittivity, and pydefect 0.10.1 for the correction", "known_error": "Twenty-four acceptors' levels were 0.26 eV from measured ones on average, and mostly too deep; formation energies were 0.5 eV off for Schottky and Frenkel pairs, nearly all in halides, and a like calculation of neutral oxygen vacancies was 0.8 eV off."}, "notes": ["The remaining notes are on the crystal's structure and ground state.", "A real form can lie above another if it is made at high pressure or temperature. DFT can also misrank two forms, as r²SCAN puts rutile above anatase, and hcp Co above bcc.", "The gap of a halide in r²SCAN+rVV10 is typically 25 to 35% too narrow, by our tests."], "caution": "Some of these results are doubtful; see the notes after them.", "structure": {"cell": {"a": 22.131, "b": 3.859, "c": 9.401}, "sites": [["Ti", "4c", 0.0732, 0.25, 0.1434], ["Ti", "4c", 0.0983, 0.25, 0.5522], ["Ti", "4c", 0.2366, 0.25, 0.297], ["F", "4c", 0.0242, 0.25, 0.6169], ["F", "4c", 0.0694, 0.25, 0.3549], ["F", "4c", 0.0895, 0.25, 0.9633], ["F", "4c", 0.1386, 0.25, 0.7114], ["F", "4c", 0.1606, 0.25, 0.1847], ["F", "4c", 0.1769, 0.25, 0.4511], ["F", "4c", 0.2715, 0.25, 0.7992], ["F", "4c", 0.2753, 0.25, 0.1348], ["F", "4c", 0.296, 0.25, 0.4189], ["F", "4c", 0.3997, 0.25, 0.0345], ["F", "4c", 0.4218, 0.25, 0.6605], ["F", "4c", 0.4943, 0.25, 0.365]], "relaxed_in": "r²SCAN+rVV10", "starting_structure": "a calculated one from the Materials Project"}, "values": {"stable_charges": null, "transition_levels": null, "formation_energy_with_fermi_level_at_valence_band_top_eV": null, "formation_energy_with_fermi_level_in_mid_gap_eV": null}, "ground_state": {"method": "r²SCAN+rVV10", "program": "our DFT code", "energy_above_hull_meV_per_atom": 9, "magnetic_order": "none"}, "notes_on_the_results": {"notes": ["Charges from +3 to −1 were calculated, in a supercell of 180 atoms whose images lie 9.4 Å apart. There, at one mean-value k-point, away from Γ, VASP relaxed 19 defect structures with PBEsol, and then, with r²SCAN+rVV10, the best at each charge that the defect held. A relaxation stops, often at its first step in the second functional, once it is predicted to gain under 4 meV more in the first or 8 meV in the second, and that gain is counted. One that runs out of steps may have up to 50 meV left. The size correction (after Kumagai and Oba) uses a static permittivity of 5 to 22 by axis. Of three sites it is on the one that is lowest at a charge of −1, by 0.22 and 0.52 eV in PBEsol. Its other charges were started only there, and on another site its levels may differ. Of the twelve sites that F has, only three were calculated.", "The band edges are HSE06's, by our DFT code, 6.5 eV apart. Aligned by the mean electrostatic potential, HSE06's valence-band top lies 1.03 eV below r²SCAN+rVV10's, and its conduction-band bottom 0.65 eV above r²SCAN+rVV10's, whose gap is 4.78 eV with the supercell's settings. Unless it is said below, a deep level stays put while those edges move, so its depth changes by that edge's shift.", "The defect's levels aren't settled, since at a charge of +3 a run didn't finish or didn't settle.", "The study goes on without counting those runs of the defect, so none of the numbers below is settled. As the Fermi level rises through the gap, the defect's charge goes from +3 to +2, then +1, then 0, then −1. (+3/+2) lies 3.01 eV above the valence-band top and 3.44 eV below the conduction-band bottom. (+2/+1) lies 3.74 eV above the valence-band top and 2.72 eV below the conduction-band bottom. (+1/0) lies 4.06 eV above the valence-band top and 2.40 eV below the conduction-band bottom. (0/−1) lies 5.20 eV above the valence-band top and 1.26 eV below the conduction-band bottom. A missing state could only deepen the acceptor level.", "At a charge of −1, it has 1 Ti at 2.07 Å, where F had 1 Ti at 1.74 Å, and lies 0.4 Å off the site. At a charge of 0, with one unpaired electron and 80% of the atoms' spin on one S, it has 1 Ti at 2.24 Å, where F had 1 Ti at 1.74 Å, and lies 0.3 Å off the site. At a charge of +1, with two unpaired electrons and 87% of the atoms' spin on one S, it has 1 Ti at 2.51 Å and 9 F at 2.83 to 3.06 Å, where F had 1 Ti at 1.74 Å and 5 F at 2.65 to 3.10 Å, and lies 0.4 Å off the site. At a charge of +2, with one unpaired electron and 76% of the atoms' spin on one S, it has 1 F at 1.58 Å, where F had 1 Ti at 1.74 Å (of which 1 Ti is now 2.56 Å away), and lies 0.6 Å off the site, and one F atom has moved 1.8 Å towards the defect's site. At a charge of +3, it has 2 F at 1.61 Å, where F had 1 Ti at 1.74 Å (of which 1 Ti is now 3.22 Å away), and lies 1.0 Å off the site, and 2 F atoms have moved 0.9 to 1.0 Å towards the defect's site.", "Formation energy, not settled: 0.24 eV with the Fermi level in mid-gap (−9.23 eV at the valence-band top and 0.33 eV at the conduction-band bottom), under the conditions of growth that favour the defect most, with chemical potentials, counted from the elements at 0 K, of 0.00 eV for S and −3.40 eV for F, in equilibrium with elemental S and solid TiS₃ from the Materials Project. Where the energy is below zero, the defect would form until it had moved the Fermi level.", "At a charge of −1 the defect can capture a hole from the valence-band top, which frees 5.20 eV. Its luminescence isn't settled, since its levels aren't, so these numbers are only for information. The atoms then move, by 3.0 amu^½ Å in mass-weighted distance, and give 1.24 eV to phonons, so the emission peaks at 3.96 eV. Of that relaxation, 0.38 eV is the correction for the cell's size, mostly for the ions' polarisation beyond it. The motion and its forces are only those within the cell. By the forces that set off that motion, the phonons' mean energy is 73 meV, and so the Huang–Rhys factor is 17. That makes the band 0.71 eV wide at half its height in the cold, and 0.75 eV at 300 K. The two states' parabolas cross 3.1 eV up, which is the classical barrier to capture without light. Any error in HSE06's gap passes into these energies.", "At a charge of +3 at least one starting structure didn't settle, or rearranged the whole cell, and is left out.", "No charge more positive than +3 was calculated, though it may reach one, so a level may be missing, and the formation energy too high. Each charge's spin was chosen at a k-point that splits degenerate levels, and in PBEsol unless another came close there, so a higher one may be the true one. Only the nearest neighbours are listed, so longer bonds may be left out.", "The remaining notes are on the crystal's structure and ground state.", "The crystal lies 9 meV per atom above another structure of this formula, one from our own calculations in space group P-42_1m."]}, "run_times": {"this_property": ["Our DFT code, r²SCAN single point (60 atoms, 12 k-points): 35 s on 4 vCPUs (AMD EPYC).", "Our DFT code, r²SCAN single point (60 atoms, 48 k-points): 28 s on 16 vCPUs (AMD EPYC).", "Our DFT code, r²SCAN single point with band energies, 3 runs (60 atoms, 12 k-points): from 11 s (bands at 6 k-points) to 40 s (bands at 49 k-points) on 16 vCPUs (AMD EPYC), summing to 65 s.", "Our DFT code, HSE06 single point with band energies (60 atoms, 10 k-points, bands at 1 k-point): 3.5 min on 32 vCPUs (AMD EPYC).", "Our DFT code, r²SCAN single point with band energies (60 atoms, 24 k-points, bands at 4 k-points): 15 s on 16 vCPUs (AMD EPYC).", "Our DFT code, r²SCAN DFPT Γ-point phonons, permittivity and Born charges with their ground state (60 atoms, 12 k-points, further k-points of its own for the field's response): 4.1 min on 16 vCPUs (AMD EPYC).", "pydefect, finite-size charge corrections, 20 runs: 3 to 6 s each on 4 vCPUs, summing to 90 s.", "Its runs, timed or not, include those on the perfect crystal, and any on an element, but not those behind its hull of competing phases."]}}